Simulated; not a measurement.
{"series": "Ions by the loss of X from IrX4, in the gas", "what_changes": "the ligand X", "about": "These values are gathered from the members' own records, and the series may have further members that aren't given here. A pair of members is compared in the methods that have both. The methods disagree on it if two put it in opposite orders, each by more than any stated margin, and it's otherwise too close to tell if one is within that margin. Signs are counted likewise. A percentage is null where the mean size is within the margin. Agreement between methods doesn't show that they're right.", "quantities": [{"quantity": "the threshold at 0 K of dissociative attachment, with the electron on what is lost, in eV", "methods_and_checks": ["A threshold is the least energy that an electron has to bring for the parts at rest, with no barrier or resonance calculated, and a negative one means that the step gives out energy. Single points in PySCF, in a triple-zeta basis with diffuse functions (quadruple zeta for CCSD(T)), on ωB97X-D3(BJ) structures, with a shared spin–orbit shift and, unless the value is vertical, zero-point energy. A member may never have been made. Each ion has the lowest form that any start reached. Other isomers weren't searched for, and may lie lower. Thresholds of attachment aren't checked against measurements."], "members": [{"member": "e⁻ + IrF4 → IrF3 + F⁻ (X = F)", "ωB97M-V": 0.43, "PBE0-D3(BJ)": 0.64, "r²SCAN-D4": 1.0, "B2GP-PLYP-D3(BJ)": 0.45, "CCSD(T)": 0.46}, {"member": "e⁻ + IrCl4 → IrCl3 + Cl⁻ (X = Cl)", "ωB97M-V": -1.5, "PBE0-D3(BJ)": -1.17, "r²SCAN-D4": -0.94, "B2GP-PLYP-D3(BJ)": -1.25, "CCSD(T)": -1.36}, {"member": "e⁻ + IrBr4 → IrBr3 + Br⁻ (X = Br)", "note": "The methods disagree on the spin of IrBr4: the quartet is lower in r²SCAN-D4, by up to 0.08 eV. The relaxed IrBr4 is taken as the doublet in every method.", "ωB97M-V": -1.56, "PBE0-D3(BJ)": -1.33, "r²SCAN-D4": -1.24, "B2GP-PLYP-D3(BJ)": -1.2, "CCSD(T)": -1.51}, {"member": "e⁻ + IrI4 → IrI3 + I⁻ (X = I)", "note": "The methods disagree on the spin of IrI3: the triplet is lower in PBE0-D3(BJ) and r²SCAN-D4, by up to 0.19 eV. The relaxed IrI3 is taken as the singlet in every method. The methods disagree on the spin of IrI3: the quintet is lower in r²SCAN-D4, by up to 0.07 eV. The relaxed IrI3 is taken as the singlet in every method.", "ωB97M-V": -1.24, "PBE0-D3(BJ)": -0.9, "r²SCAN-D4": -0.8, "B2GP-PLYP-D3(BJ)": -0.79, "CCSD(T)": -1.14}], "agreement": {"margin": 0.05, "all methods": {"on_each_member's_sign": {"agree": 4, "disagree": 0}, "on_each_pair's_order": {"agree": 5, "disagree": 0, "too_close_to_tell": 1}}, "PBE0-D3(BJ) against ωB97M-V": {"on_each_member's_sign": {"agree": 4, "disagree": 0}, "on_each_pair's_order": {"agree": 6, "disagree": 0}, "mean_difference": 0.278, "mean_absolute_difference_as_percent_of_the_mean_size": 23.5, "mean_absolute_difference_in_changes_between_members_as_percent_of_their_mean_size": 7.9}, "r²SCAN-D4 against ωB97M-V": {"on_each_member's_sign": {"agree": 4, "disagree": 0}, "on_each_pair's_order": {"agree": 6, "disagree": 0}, "mean_difference": 0.473, "mean_absolute_difference_as_percent_of_the_mean_size": 40.0, "mean_absolute_difference_in_changes_between_members_as_percent_of_their_mean_size": 14.0}, "B2GP-PLYP-D3(BJ) against ωB97M-V": {"on_each_member's_sign": {"agree": 4, "disagree": 0}, "on_each_pair's_order": {"agree": 5, "disagree": 0, "too_close_to_tell": 1}, "mean_difference": 0.27, "mean_absolute_difference_as_percent_of_the_mean_size": 22.8, "mean_absolute_difference_in_changes_between_members_as_percent_of_their_mean_size": 22.5}, "CCSD(T) against ωB97M-V": {"on_each_member's_sign": {"agree": 4, "disagree": 0}, "on_each_pair's_order": {"agree": 6, "disagree": 0}, "mean_difference": 0.08, "mean_absolute_difference_as_percent_of_the_mean_size": 6.8, "mean_absolute_difference_in_changes_between_members_as_percent_of_their_mean_size": 6.1}}}, {"quantity": "the threshold at 0 K of dissociative ionisation, in eV", "methods_and_checks": ["A threshold is the least energy that an electron has to bring for the parts at rest, with no barrier or resonance calculated, and a negative one means that the step gives out energy. Single points in PySCF, in a triple-zeta basis with diffuse functions (quadruple zeta for CCSD(T)), on ωB97X-D3(BJ) structures, with a shared spin–orbit shift and, unless the value is vertical, zero-point energy. A member may never have been made. Each ion has the lowest form that any start reached. Other isomers weren't searched for, and may lie lower. The check that follows covers only the members that are marked as within it. On 16 measured thresholds of dissociative ionisation (of halomethanes, three hydrides and three carbonyls), ωB97M-V is off by a mean of 0.25 eV (2.1%), which passes the limit of 3% that was set beforehand, as do its trends."], "members": [{"member": "e⁻ + IrF4 → IrF3⁺ + F + 2 e⁻ (X = F)", "note": "The methods disagree on the spin of IrF3⁺: the quartet is lower in PBE0-D3(BJ) and r²SCAN-D4, by up to 0.18 eV. The relaxed IrF3⁺ is taken as the doublet in every method. The spin–orbit shift, which is only rough for a transition metal's ions, is 0.40 eV for this value.", "ωB97M-V": 14.6, "PBE0-D3(BJ)": 14.6, "r²SCAN-D4": 14.92, "B2GP-PLYP-D3(BJ)": 14.54, "CCSD(T)": 14.63}, {"member": "e⁻ + IrCl4 → IrCl3⁺ + Cl + 2 e⁻ (X = Cl)", "note": "The quartet of IrCl3⁺ lies too close to its doublet to be sure of its spin.", "ωB97M-V": 11.67, "PBE0-D3(BJ)": 11.73, "r²SCAN-D4": 11.82, "B2GP-PLYP-D3(BJ)": 11.52, "CCSD(T)": 11.59}, {"member": "e⁻ + IrBr4 → IrBr3⁺ + Br + 2 e⁻ (X = Br)", "note": "The methods disagree on the spin of IrBr4: the quartet is lower in r²SCAN-D4, by up to 0.08 eV. The relaxed IrBr4 is taken as the doublet in every method. The methods disagree on the spin of IrBr3⁺: the doublet is lower in B2GP-PLYP-D3(BJ), by up to 0.03 eV. The relaxed IrBr3⁺ is taken as the quartet in every method.", "ωB97M-V": 10.95, "PBE0-D3(BJ)": 10.93, "r²SCAN-D4": 10.89, "B2GP-PLYP-D3(BJ)": 10.93, "CCSD(T)": 10.89}, {"member": "e⁻ + IrI4 → IrI3⁺ + I + 2 e⁻ (X = I)", "note": "The spin–orbit shift, which is only rough for a transition metal's ions, is 0.33 eV for this value. The doublet of IrI3⁺ lies too close to its quartet to be sure of its spin.", "ωB97M-V": 10.07, "PBE0-D3(BJ)": 10.03, "r²SCAN-D4": 9.89, "B2GP-PLYP-D3(BJ)": 10.07, "CCSD(T)": 9.9}], "agreement": {"margin": 0.05, "all methods": {"on_each_member's_sign": {"agree": 4, "disagree": 0}, "on_each_pair's_order": {"agree": 6, "disagree": 0}}, "PBE0-D3(BJ) against ωB97M-V": {"on_each_member's_sign": {"agree": 4, "disagree": 0}, "on_each_pair's_order": {"agree": 6, "disagree": 0}, "mean_difference": 0.0, "mean_absolute_difference_as_percent_of_the_mean_size": 0.3, "mean_absolute_difference_in_changes_between_members_as_percent_of_their_mean_size": 2.2}, "r²SCAN-D4 against ωB97M-V": {"on_each_member's_sign": {"agree": 4, "disagree": 0}, "on_each_pair's_order": {"agree": 6, "disagree": 0}, "mean_difference": 0.0575, "mean_absolute_difference_as_percent_of_the_mean_size": 1.5, "mean_absolute_difference_in_changes_between_members_as_percent_of_their_mean_size": 11.9}, "B2GP-PLYP-D3(BJ) against ωB97M-V": {"on_each_member's_sign": {"agree": 4, "disagree": 0}, "on_each_pair's_order": {"agree": 6, "disagree": 0}, "mean_difference": -0.0575, "mean_absolute_difference_as_percent_of_the_mean_size": 0.5, "mean_absolute_difference_in_changes_between_members_as_percent_of_their_mean_size": 3.4}, "CCSD(T) against ωB97M-V": {"on_each_member's_sign": {"agree": 4, "disagree": 0}, "on_each_pair's_order": {"agree": 6, "disagree": 0}, "mean_difference": -0.07, "mean_absolute_difference_as_percent_of_the_mean_size": 0.7, "mean_absolute_difference_in_changes_between_members_as_percent_of_their_mean_size": 4.3}}}, {"quantity": "the threshold at 0 K of dissociative attachment, with the electron on what remains, in eV", "methods_and_checks": ["A threshold is the least energy that an electron has to bring for the parts at rest, with no barrier or resonance calculated, and a negative one means that the step gives out energy. Single points in PySCF, in a triple-zeta basis with diffuse functions (quadruple zeta for CCSD(T)), on ωB97X-D3(BJ) structures, with a shared spin–orbit shift and, unless the value is vertical, zero-point energy. A member may never have been made. Each ion has the lowest form that any start reached. Other isomers weren't searched for, and may lie lower. Thresholds of attachment aren't checked against measurements."], "members": [{"member": "e⁻ + IrF4 → IrF3⁻ + F (X = F)", "note": "The doublet of IrF3⁻ lies too close to its quartet to be sure of its spin.", "ωB97M-V": 0.82, "PBE0-D3(BJ)": 1.03, "r²SCAN-D4": 1.51, "B2GP-PLYP-D3(BJ)": 0.85, "CCSD(T)": 0.79}, {"member": "e⁻ + IrCl4 → IrCl3⁻ + Cl (X = Cl)", "note": "The quartet of IrCl3⁻ lies too close to its doublet to be sure of its spin.", "ωB97M-V": -1.47, "PBE0-D3(BJ)": -0.92, "r²SCAN-D4": -0.47, "B2GP-PLYP-D3(BJ)": -1.11, "CCSD(T)": -1.29}, {"member": "e⁻ + IrBr4 → IrBr3⁻ + Br (X = Br)", "note": "The methods disagree on the spin of IrBr4: the quartet is lower in r²SCAN-D4, by up to 0.08 eV. The relaxed IrBr4 is taken as the doublet in every method. The quartet of IrBr3⁻ lies too close to its doublet to be sure of its spin.", "ωB97M-V": -1.89, "PBE0-D3(BJ)": -1.33, "r²SCAN-D4": -0.99, "B2GP-PLYP-D3(BJ)": -1.27, "CCSD(T)": -1.68}, {"member": "e⁻ + IrI4 → IrI3⁻ + I (X = I)", "note": "The quartet of IrI3⁻ lies too close to its doublet to be sure of its spin.", "ωB97M-V": -2.12, "PBE0-D3(BJ)": -1.5, "r²SCAN-D4": -1.26, "B2GP-PLYP-D3(BJ)": -1.22, "CCSD(T)": -1.81}], "agreement": {"margin": 0.05, "all methods": {"on_each_member's_sign": {"agree": 4, "disagree": 0}, "on_each_pair's_order": {"agree": 5, "disagree": 0, "too_close_to_tell": 1}}, "PBE0-D3(BJ) against ωB97M-V": {"on_each_member's_sign": {"agree": 4, "disagree": 0}, "on_each_pair's_order": {"agree": 6, "disagree": 0}, "mean_difference": 0.485, "mean_absolute_difference_as_percent_of_the_mean_size": 30.8, "mean_absolute_difference_in_changes_between_members_as_percent_of_their_mean_size": 13.4}, "r²SCAN-D4 against ωB97M-V": {"on_each_member's_sign": {"agree": 4, "disagree": 0}, "on_each_pair's_order": {"agree": 6, "disagree": 0}, "mean_difference": 0.863, "mean_absolute_difference_as_percent_of_the_mean_size": 54.8, "mean_absolute_difference_in_changes_between_members_as_percent_of_their_mean_size": 10.5}, "B2GP-PLYP-D3(BJ) against ωB97M-V": {"on_each_member's_sign": {"agree": 4, "disagree": 0}, "on_each_pair's_order": {"agree": 5, "disagree": 0, "too_close_to_tell": 1}, "mean_difference": 0.477, "mean_absolute_difference_as_percent_of_the_mean_size": 30.3, "mean_absolute_difference_in_changes_between_members_as_percent_of_their_mean_size": 31.1}, "CCSD(T) against ωB97M-V": {"on_each_member's_sign": {"agree": 4, "disagree": 0}, "on_each_pair's_order": {"agree": 6, "disagree": 0}, "mean_difference": 0.168, "mean_absolute_difference_as_percent_of_the_mean_size": 11.6, "mean_absolute_difference_in_changes_between_members_as_percent_of_their_mean_size": 11.4}}}]}